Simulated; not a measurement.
{"formula": "HfTi2Si2", "space_group": "P4/mbm", "property": "optical response and colour of a metal", "method": {"name": "r²SCAN", "program": "dft", "known_error": "In our tests on 21 metals, its reflectance near 633 nm missed the measured one by 4 percentage points in the median, but by 19 to 28 in copper, TiN and AuAl₂, and in an earlier test by 38 in VN."}, "notes": ["The spectrum is that of independent particles, without local fields or spin–orbit coupling. The free electrons' damping isn't calculated, but taken as 0.1 eV. The transitions between bands are smeared by 0.1 eV, and their lifetimes, which would smooth peaks and dips, are left out.", "A reflectance is a flat surface's at normal incidence, and the colour is that of its mirror reflection in daylight. They and ε are means over polarisations. The film is free-standing and has that mean ε, and the sunlight is AM1.5G. The sphere is far smaller than the wavelength, and a value for a range is a mean over photon energy.", "The lowest plasmon is taken as the first energy at which ε₁ rises through zero with an ε₂ under 2, or under 5 if that zero is sharp. The strongest peak of energy loss can lie far higher. Over 8 eV ε₁ often grazes zero, so the plasmon can be many eV wide, and another zero could have counted. Its energy hasn't been tested against measurement."], "structure": {"cell": {"a": 6.879, "c": 3.387}, "sites": [["Hf", "2a", 0, 0, 0], ["Ti", "4h", 0.1718, 0.6718, 0.5], ["Si", "4g", 0.3762, 0.8762, 0]], "relaxed_in": "r²SCAN", "starting_structure": "a calculated one from the Open Quantum Materials Database"}, "values": {"unscreened_plasma_energy_of_free_electrons_eV": 3.8, "least_unscreened_plasma_energy_over_polarisations_eV": 3.1, "polarisation_of_plasmon_and_onset": "along c", "lowest_plasmon_eV": 18.61, "interband_onset_eV": null, "reflectance_percent": {"450 nm": 45, "550 nm": 49, "633 nm": 51, "650 nm": 50}, "permittivity_at_633_nm": {"ε1": 3.5, "ε2": 20}, "interband_ε2": {"0.5 eV": 42, "0.75 eV": 35, "1 eV": 25, "1.25 eV": 23, "1.5 eV": 21, "2 eV": 19, "3 eV": 15, "5 eV": 9.7}, "colour_CIELAB": {"L*": 75, "a*": 1, "b*": 4, "C*": 4}, "sunlight_absorbed_by_an_opaque_piece_percent": 47, "daylight_through_a_10_nm_film_percent": 26, "width_of_hyperbolic_range_eV": 0.0, "absorption_of_a_small_sphere_in_water_um2_per_um3": {"400 to 700 nm": 14, "700 to 1350 nm": 5.9}, "mean_interband_ε2_from_800_to_2500_nm": 27}, "ground_state": {"method": "r²SCAN", "program": "dft", "energy_above_hull_meV_per_atom": 83, "magnetic_order": "none"}, "notes_on_the_results": {"notes": ["The free electrons' plasma energy is 3.80 eV (3.1 across c and 4.9 along c). The plasmon is given for light polarised along c, where the crystal conducts best. That polarisation's ε₁ first rises through zero at 1.13 eV, but with an ε₂ of 20 that is too damped to count as a plasmon. The lowest zero that is sharp, or has little loss, is the plasmon at 18.61 eV.", "For light polarised along c, the ε₂ of the transitions between bands is already over 1 at 0.3 eV, the lowest energy that is looked at, so no onset is given. A clear window, in which it stays under 1 just above the plasmon, is looked for only where the plasmon lies under 5 eV.", "The absorption of a small sphere of it in water has no strong, clear peak between 0.5 and 5 eV, but rises to 44 μm² per μm³ by 5 eV. The sphere's plasmon needs ε₁ near −3.5 and a small ε₂.", "From 5.32 eV to 6.18 eV, ε₁ is negative for one polarisation and positive for another, and that is the widest of several such stretches. But to count as hyperbolic it has to be larger in size than ε₂ in both, and no such range is 0.05 eV wide. Within that stretch it comes nearest at 5.48 eV, where ε is 3.4 + 8.9i across c and −1.8 + 10i along c."]}, "run_times": {"this_property": ["r²SCAN single point with independent-particle optics (10 atoms, 400 k-points, 200-point k-mesh for the optics, 139 bands, k·p interpolation between the k-points): 57 s on 4 vCPUs (AMD EPYC)."]}}